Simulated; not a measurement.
{"material": "amorphous La₅₇Zr₄₃ oxide", "nominal_atomic_percent": {"La": 20.99, "O": 63.17, "Zr": 15.84}, "how_its_cells_were_made": "The learned potential PET-MAD-S 1.6 cooled 6 melts of about 101 atoms (starting temperature 4000 to 4300 K) at 87 to 94 K/ps, with its pressure corrected to DFT's, to 45% of their starting temperature, and then to 300 K in a few ps. VASP, in r²SCAN+rVV10 without spin, then relaxed each glass's atoms and volume at 0 K. Springs kept the hot anions from pairing. So fast a quench leaves more disorder than a real glass has, and the composition may really crystallise or unmix.", "cell": "Number 1 of 6. One cell's values scatter about the glass's.", "atoms_in_the_cell": {"La": 22, "O": 65, "Zr": 16}, "structure": {"method": "A learned potential's quench, last relaxed in r²SCAN+rVV10 by our DFT code.", "cubic_cell_side_angstrom": 11.592, "positions_angstrom": {"La": [[5.91, 2.42, 0.42], [8.86, 6.64, 1.76], [11.14, 9.93, 8.39], [7.91, 10.47, 2.71], [9.98, 2.37, 2.67], [0.11, 1.79, 9.44], [5.3, 8.84, 8.81], [2.86, 9.76, 6.61], [9.58, 5.66, 8.71], [4.06, 5.72, 6.2], [7.99, 0.24, 9.28], [11.45, 7.81, 5.08], [9.82, 1.88, 6.38], [2.84, 8.17, 2.98], [0.25, 6.96, 0.47], [5.86, 11.5, 5.97], [8.59, 5.22, 5.28], [1.11, 0.17, 3.88], [10.65, 10.73, 0.47], [6.29, 3.07, 7.66], [1.46, 4.26, 3.17], [2.99, 4.16, 9.24]], "O": [[2.61, 4.04, 6.82], [5.13, 9.01, 6.31], [10.26, 4.34, 1.17], [0.96, 5.63, 8.3], [10.18, 0.51, 8.18], [4.76, 2.17, 5.83], [3.82, 2.15, 8.26], [1.09, 11.56, 11.08], [5.13, 5.0, 8.47], [0.77, 8.6, 10.25], [5.75, 3.43, 2.62], [10.53, 6.04, 6.51], [0.66, 1.9, 2.03], [6.14, 4.82, 5.37], [9.49, 8.17, 8.41], [0.55, 2.62, 7.1], [9.81, 6.79, 10.85], [4.88, 6.47, 1.76], [3.08, 9.75, 9.6], [7.71, 5.27, 3.15], [6.68, 9.31, 10.65], [4.8, 7.18, 10.79], [6.87, 8.2, 2.63], [7.33, 10.03, 7.89], [3.89, 9.15, 1.05], [6.43, 1.82, 9.81], [7.45, 9.98, 4.98], [4.74, 11.15, 8.09], [1.59, 9.34, 4.59], [6.16, 10.55, 1.26], [9.06, 8.98, 0.91], [8.08, 2.5, 1.09], [1.04, 8.98, 1.24], [3.49, 7.36, 7.93], [7.22, 6.93, 0.08], [7.79, 4.44, 10.3], [1.86, 0.29, 8.03], [3.78, 0.16, 11.4], [2.63, 3.73, 1.1], [2.92, 0.14, 5.53], [9.51, 10.15, 10.13], [7.54, 1.19, 6.99], [10.59, 3.82, 9.72], [3.97, 1.6, 1.95], [1.02, 8.45, 7.37], [2.31, 2.34, 4.42], [2.03, 6.24, 1.91], [9.92, 1.45, 10.95], [1.49, 5.89, 5.12], [7.23, 7.08, 8.98], [5.65, 0.62, 3.6], [2.2, 6.13, 10.7], [7.64, 7.39, 5.61], [2.31, 2.21, 10.4], [10.85, 3.89, 4.83], [8.53, 3.92, 7.18], [10.16, 9.54, 6.16], [2.36, 11.19, 1.93], [4.83, 4.38, 11.11], [10.69, 1.01, 4.53], [9.71, 0.11, 2.21], [4.62, 9.71, 3.67], [10.75, 7.06, 3.01], [3.79, 4.45, 3.9], [4.65, 6.99, 4.33]], "Zr": [[1.79, 7.36, 8.92], [2.27, 1.6, 0.78], [2.62, 1.91, 6.58], [0.54, 4.67, 6.41], [2.3, 9.93, 11.5], [8.41, 8.88, 6.74], [6.03, 8.43, 4.59], [4.49, 11.13, 2.17], [3.45, 0.4, 9.35], [3.5, 5.56, 0.59], [8.51, 8.35, 10.39], [5.69, 5.28, 3.36], [6.21, 5.77, 10.15], [9.29, 3.4, 11.27], [5.83, 8.35, 0.72], [4.42, 2.45, 3.84]]}}, "density": {"method": "The volume that VASP's r²SCAN+rVV10 gave after the learned potential's quench.", "known_error": "It was 4% from the measured density (root mean square) in 45 oxide glasses and dense films.", "g_per_cm3": 5.92}, "thermal_conductivity": {"method": "Calculated by the harmonic theory of Allen and Feldman, in r²SCAN+rVV10 without spin, by our plane-wave PAW DFT code. That relaxed the cell's atoms again at its volume, to 0.003 eV/Å, and found its force constants by perturbation theory, at 500 eV and Γ. They were interpolated to 4×4×4 wavevectors, with the long-ranged forces of the Born charges. A mode's diffusivity sums its couplings to the others by the heat flux, and we gave that sum's delta function a Gaussian's standard deviation of 0.91 meV, which is four spacings of the lower half of the modes. The modes have Bose–Einstein statistics, and the structure is frozen at every temperature. Anharmonicity, the long free paths of sound waves, any electrons' heat and a film's interfaces are left out.", "known_error": "It usually reads low, and it failed its check on films. For about 55 bulk oxide glasses at room temperature, it gave a median 0.8 of the measured value, and 0.65 to 1.1 for eight in ten. About a quarter of those were measured as diffusivities, which we multiplied by our own heat capacities. For 19 oxide and nitride films the median was 0.8 too, but that range was 0.5 to 1.6, and it predicted the changes between one laboratory's films no better than assuming none. In–Zn and In–Ga–Zn oxides read 0.45 to 0.75, and no oxide of Hf or Zr could be checked. Other temperatures are nearly unchecked, and the cold values can be much lower still, as Si₃N₄'s was at 100 K.", "at_300_k_w_per_m_k": 0.791, "along_x_y_and_z_at_300_k_w_per_m_k": [0.723, 0.814, 0.836], "by_temperature_w_per_m_k": {"100 K": 0.434, "150 K": 0.582, "200 K": 0.681, "250 K": 0.747, "300 K": 0.791, "400 K": 0.843, "500 K": 0.87, "600 K": 0.886}}, "dielectric_response": {"method": "Perturbation theory in r²SCAN+rVV10 by our DFT code, on a shifted 2×2×2 mesh, with the ions' part from the harmonic modes at Γ. One soft mode can dominate that part in a cell.", "known_error": "These weren't themselves checked against measurements. In 356 oxide cells both constants were a median 2% above those of a method in VASP, whose static constant erred by about 25% against measured oxides. That one was 1.6 to 1.8 times too high for five of nine films with much La or Zr, and only 0.4 to 0.6 of the four highest measured constants, those of Nb₂O₅, SrTa₂O₆, LaLuO₃ and a bismuth borate.", "electronic_dielectric_constant": 4.39, "static_dielectric_constant": 25.3, "mean_born_charges_e": {"La": 4.18, "O": -2.61, "Zr": 4.85}}, "run_times": ["r²SCAN+rVV10 relaxation, perturbation theory with a field and Allen–Feldman sums in our DFT code (103 atoms): 692 s on 16 vCPUs (AMD EPYC)."]}